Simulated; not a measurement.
{"formula": "ZnSO4", "space_group": "Pnma", "property": "Seebeck coefficient against doping and temperature", "of": {"carriers": "holes"}, "method": {"name": "Boltzmann equation at a constant relaxation time, on HSE06's bands with spin–orbit coupling, as our own script fitted them to its levels and r²SCAN's", "program": "The DFT code and BoltzTraP2 26.3.1", "known_error": "In our only tests with gaps over 1 eV in r²SCAN, on three oxides and TiCoSb, whose gaps reach 2.2 eV, it fell short of all 14 measured coefficients, typically by a third. Our checks add no k-points between the lines that a note describes, so a value can occasionally be off by several times what they show, above all where many bands cross near an edge, as in a supercell."}, "notes": ["Each mass is that of one parabolic band with as many holes and the same conductivity or Seebeck coefficient.", "While one sign of carrier conducts, the coefficient depends on how the relaxation time changes with energy, and not on its length. The second set of values has scattering in proportion to the density of states, which in doped crystals missed measurements by more, nearly always falling short, and sometimes had the wrong sign.", "Doping only moves the Fermi level in the static crystal's bands, which is crude at 10²¹ per cm³. Phonon drag and polarons are left out, and whether the crystal can be so doped or so heated isn't calculated.", "The remaining notes are on the crystal's structure and ground state.", "The gap in r²SCAN is typically 20 to 30% too narrow, by our tests."], "caution": "Some of these results are doubtful; see the notes after them.", "values": {"net_doping_per_cm3": [1e+18, 1e+19, 1e+20, 1e+21], "seebeck_coefficient_microvolt_per_K": {"300 K": [687, 489, 292, 115], "600 K": [766, 568, 370, 180], "900 K": [809, 611, 413, 218]}, "seebeck_coefficient_with_scattering_by_density_of_states_microvolt_per_K": {"300 K": [658, 460, 260, 66], "600 K": [722, 524, 326, 134], "900 K": [765, 567, 369, 174]}, "seebeck_coefficient_by_axis_microvolt_per_K": {"a": {"300 K": [921, 722, 518, 257], "600 K": [888, 690, 489, 273], "900 K": [893, 695, 496, 290]}, "b": {"300 K": [688, 489, 292, 114], "600 K": [765, 567, 369, 178], "900 K": [806, 608, 409, 214]}, "c": {"300 K": [678, 480, 282, 97], "600 K": [745, 547, 349, 156], "900 K": [784, 586, 387, 191]}}, "conductivity_over_relaxation_time_1e18_per_ohm_m_s": {"300 K": [0.014, 0.14, 1.4, 12], "600 K": [0.011, 0.11, 1.1, 10], "900 K": [0.0091, 0.091, 0.9, 8.4]}, "conductivity_over_relaxation_time_by_axis_1e18_per_ohm_m_s": {"a": {"300 K": [0.0011, 0.011, 0.12, 2.9], "600 K": [0.0036, 0.036, 0.37, 4.6], "900 K": [0.0047, 0.047, 0.47, 5.1]}, "b": {"300 K": [0.012, 0.12, 1.2, 11], "600 K": [0.01, 0.1, 0.99, 9.1], "900 K": [0.008, 0.08, 0.79, 7.4]}, "c": {"300 K": [0.028, 0.28, 2.7, 23], "600 K": [0.02, 0.2, 2.0, 17], "900 K": [0.015, 0.15, 1.4, 13]}}, "fermi_level_below_the_valence_band_top_eV": {"300 K": [-0.15, -0.09, -0.03, 0.06], "600 K": [-0.35, -0.23, -0.11, 0.02], "900 K": [-0.58, -0.4, -0.22, -0.03]}, "conductivity_mass_in_electron_masses": {"300 K": [2.1, 2.1, 2.1, 2.3], "600 K": [2.5, 2.5, 2.5, 2.7], "900 K": [3.1, 3.1, 3.1, 3.3]}, "seebeck_mass_in_electron_masses": {"300 K": [4.5, 4.5, 4.4, 4.2], "600 K": [4.1, 4.1, 4.1, 4.0], "900 K": [3.8, 3.8, 3.8, 3.7]}, "highest_power_factor_over_relaxation_time_1e10_W_per_m_K2_s": {"300 K": 17, "600 K": 33, "900 K": 40}, "doping_at_that_power_factor_per_cm3": {"300 K": 5e+20, "600 K": 1e+21, "900 K": 1e+21}, "seebeck_coefficient_at_that_power_factor_microvolt_per_K": {"300 K": 156, "600 K": 180, "900 K": 218}, "gap_of_these_bands_eV": 6.23}, "structure": {"cell": {"a": 8.615, "b": 6.678, "c": 4.763}, "sites": [["Zn", "4a", 0, 0, 0], ["S", "4c", 0.1785, 0.25, 0.4709], ["O", "4c", 0.1261, 0.25, 0.7676], ["O", "4c", 0.353, 0.25, 0.453], ["O", "8d", 0.125, 0.0663, 0.3331]], "relaxed_in": "r²SCAN", "starting_structure": "a measured one from the Crystallography Open Database"}, "ground_state": {"method": "r²SCAN", "program": "dft", "energy_above_hull_meV_per_atom": 0, "magnetic_order": "none"}, "notes_on_the_results": {"notes": ["The bands are r²SCAN's, corrected by a fit to HSE06's own levels at 38 k-points. Near the edges the fit misses a point that is left out of it by about 6 meV, on average.", "The bands have a gap of 6.23 eV, against a gap of 4.84 eV in r²SCAN with spin–orbit coupling.", "Within 0.3 eV of their top, the valence bands have maxima at the zone-boundary point k = (0, 0, 0.5) (one valley, shared by 2 bands), at Γ (one valley, 0.08 eV lower) and at the zone-boundary point k = (0, 0.5, 0) (one valley, 0.12 eV lower). Here k is in the reciprocal axes of the conventional cell. Valleys with a barrier of under 15 meV between them count as one. Where two bands cross, the interpolation can make the crossing look like a valley.", "The sums count the calculated bands' states within 1.2 eV of the band edges, with BoltzTraP2's limit on the Fermi function's argument (fd._FD_XMAX) set to 60. For the second set, our script finds the mean squared velocity at each energy in bins of 0.005 meV, on up to eight randomly shifted k-meshes.", "BoltzTraP2 interpolated the bands from 467 k-points that symmetry leaves distinct, and misses further points near the edges by about 1 meV. The crystal's lattice planes lie up to 8.6 Å apart, so each k-point near a band edge was put on a line of 12 across the zone, at right angles to those planes. As a check, the sums were repeated with lines of half as many, and with a Fourier series that is smoother from one line to the next, each time with other random shifts. That changes the given tables of Seebeck coefficients and conductivities by 2% or less, with a coefficient's size taken as at least 86 μV/K and at most 500.", "The values without an axis are for grains of all orientations side by side. It can conduct under 5% as well along a as it does at best, so the coefficient there is of little use.", "The highest power factor is sought among the dopings of 10¹⁷ to 10²¹ per cm³ that give the coefficient the carriers' own sign, and leave the Fermi level within 0.5 eV of the gap. At 600 and 900 K it is still rising at one of those limits."]}, "run_times": {"this_property": ["r²SCAN+SOC single point with band energies, 10 runs (24 atoms, 36 k-points): from 17 s (bands at 9 k-points) to 3.5 min (bands at 76 k-points) on 16 vCPUs, summing to 12 min.", "Gaussian-process model of a hybrid's correction to the bands, 3 runs: 1 s each on 4 vCPUs (Intel Xeon), summing to 3 s.", "HSE06+SOC single point with band energies, 3 runs (24 atoms, 18 k-points, light settings): from 91 s (bands at 9 k-points) to 1.9 min (bands at 12 k-points) on 32 vCPUs (AMD EPYC), summing to 5.2 min.", "BoltzTraP2, band interpolation and Boltzmann transport, 3 runs (24 atoms, 14 bands): from 14 s to 19 s (both of those: 467 irreducible k-points) on 4 vCPUs (AMD EPYC), summing to 51 s.", "BoltzTraP2, band interpolation and search for valleys (24 atoms, 14 bands, 171 irreducible k-points): 2 s on 4 vCPUs (AMD EPYC).", "Together these used 6.0 vCPU-hours."]}}